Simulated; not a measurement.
{"formula": "Ag2MgGeO4", "space_group": "I-4", "property": "surface energy and band edges", "of": {"face": "(1 1 2)", "terminations": ["half a plane of O, with O at 0.17 Å and 2 O at 0.57 Å beneath it as cut", "half a plane of O, with Ag2MgGe at 1.74 Å beneath it as cut"]}, "method": {"name": "r²SCAN on a slab", "program": "dft"}, "notes": ["The cut leaves half of one plane on each side, and a face that ends in a whole plane can have very different values.", "The cut breaks 7.5 Ag–O (2.37 to 2.40 Å), 3.8 Mg–O (1.95 Å) and 1.3 Ge–O (1.76 Å) bonds per nm², for the two new faces together.", "The slab's two sides differ, so its energy and stress are their means, and any pair of numbers is in the order of the terminations.", "The slab is bare and stoichiometric. A learned potential (PET-OMat) chose its cut.", "The remaining notes are on the crystal's structure and ground state.", "r²SCAN puts Cu's and Ag's filled d levels too high, so such a compound's gap is typically 0.8 to 1.5 eV too narrow, and can close."], "caution": "Some of these results are doubtful; see the notes after them.", "values": {"mean_surface_energy_J_per_m2": null, "ionisation_energy_eV": null, "electron_affinity_eV": null}, "structure": {"cell": {"a": 5.054, "c": 8.599}, "sites": [["Ag", "2a", 0, 0, 0], ["Ag", "2c", 0, 0.5, 0.25], ["Mg", "2b", 0, 0, 0.5], ["Ge", "2d", 0, 0.5, 0.75], ["O", "8g", 0.1624, 0.2665, 0.6324]], "relaxed_in": "r²SCAN", "starting_structure": "a calculated one from the Alexandria database", "slab": {"atoms": 96, "thickness_A": 16.5, "surface_cell": {"a": 7.15, "b": 11.18, "gamma": 90.0}}}, "ground_state": {"method": "r²SCAN", "program": "dft", "energy_above_hull_meV_per_atom": 42, "magnetic_order": "none"}, "notes_on_the_results": {"notes": ["As cut, the slab seems to have an electric field inside, from a polar cut or from charge that passes between its sides, and it wasn't relaxed. Another termination of this face needn't have one. Such a field tilts a slab's levels, and makes its energy depend on its thickness. So its figures are unreliable, and none is given as a value."], "on_the_method": {"known_error": "None applies, since it gives no value."}}, "run_times": {"this_property": ["The learned potential PET-OMat, first guess at the structure, which DFT may not use (8 atoms): 7 s on 4 vCPUs (Intel Xeon).", "The learned potential PET-OMat, screening and relaxations of candidate slabs, 5 runs (at most 128 atoms): from 1.9 min (1 face) to 11 min (14 faces) on 16 vCPUs (AMD EPYC), summing to 19 min.", "r²SCAN single point, 22 runs: from 9 s (16 atoms, 144 k-points) to 8.8 min (80 atoms, 66 k-points, cell with vacuum) on 16 vCPUs, summing to 45 min.", "r²SCAN single point, 4 runs: from 24 s (8 atoms, 360 k-points) to 91 s (40 atoms, 8 k-points, cell with vacuum) on 4 vCPUs (Intel Xeon), summing to 3.4 min.", "r²SCAN single point, 4 runs: from 26 s (8 atoms, 312 k-points) to 3.8 min (40 atoms, 24 k-points, cell with vacuum) on 4 vCPUs (Intel Xeon), summing to 6.5 min.", "r²SCAN single point (16 atoms, 990 k-points): 5 s on one H100 GPU.", "r²SCAN relaxation in a fixed cell (40 atoms, 15 k-points, cell with vacuum, 7 steps): 6.7 min on 4 vCPUs (AMD EPYC 7R43).", "r²SCAN relaxation in a fixed cell, 3 runs (15 k-points, cell with vacuum): from 1.8 min (48 atoms, 8 steps) to 3.2 min (80 atoms, 7 steps) on 16 vCPUs (Intel Xeon), summing to 6.8 min.", "r²SCAN single point with band energies, 2 runs (bands at 22 k-points, cell with vacuum): 88 s (80 atoms, 18 k-points) and 2.6 min (56 atoms, 24 k-points) on 16 vCPUs.", "r²SCAN single point with band energies, 2 runs (8 atoms, bands at 1 k-point): 9 s (128 k-points) and 11 s (6×6×6 k-mesh) on 4 vCPUs (Intel Xeon).", "HSE06 single point with band energies (8 atoms, 128 k-points, bands at 1 k-point): 27 s on 16 vCPUs (Intel Xeon).", "HSE06 single point, 2 runs (8 k-points, cell with vacuum): 60 s (40 atoms) and 2.1 min (48 atoms) on 16 vCPUs (AMD EPYC).", "Together these used 22 vCPU-hours and 5 s of an H100.", "These runs were for 7 cuts of its faces together."]}}